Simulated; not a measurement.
{"formula": "La6TeBr8", "space_group": "R-3", "property": "orbital make-up of the electronic states", "method": {"name": "r²SCAN+rVV10, with Löwdin's projections of the states", "program": "our DFT code", "known_error": "In our tests on 61 crystals, our DFT code and VASP agreed within 0.05 eV on a centre and 1 point on a share nine times in ten, but another choice of orbitals often changes a share by 10 to 60% of itself, and typically moves a centre by 0.1 eV, or by 0.3 for an early metal's d and 0.7 for a metal's p."}, "notes": ["Our DFT code projects the states on free atoms' orbitals, made orthogonal by Löwdin's method, and our own script averages over energy, so counts and shares are approximate.", "A shell's centre is the mean energy of the middle 80% of its filled states, over all its element's atoms, and its marks are the means around their 10% and 90% points. Its count includes its share of the bonds, so a formally empty shell has one too.", "Energies are from the Fermi level, and states are counted down to −12 eV, or −17 for La 5d, Te 5s, Te 5p and Br 4p. A shell may have gaps between its marks, so its centre is a mean and needn't be a level. Weight in a distant band can pull a mark far out, and the centre too.", "Densities of states are of both spins, and are converged to about 5%, except beside narrow peaks and in dips. Those at the Fermi level are averaged over about 0.1 eV, so beside a steep edge they take in its tail.", "The rest of the states lies in shells that aren't named, such as most elements' outer s, or in no orbital, as between the atoms. Most metals' empty p shells aren't projected on, so their neighbours' counts and shares take in part of that weight.", "The d shell of La is wide enough to take in part of the neighbours' states, so its weight in the filled states and at the Fermi level can be too high.", "The f shell of La is empty in the free atom, so its count is mixed in from other states, and its weight in the filled states and at the Fermi level depends much on the projection.", "These states are calculated without spin–orbit coupling, which would split Br 4p and Te 5p."], "structure": {"cell": {"a": 7.464, "c": 30.187}, "sites": [["La", "18f", -0.0031, 0.3452, 0.0575], ["Te", "3a", 0, 0, 0], ["Br", "6c", 0, 0, 0.3342], ["Br", "18f", 0.0027, 0.6781, 0.1175]], "relaxed_in": "r²SCAN+rVV10", "starting_structure": "a calculated one from the Alexandria database"}, "values": {"filled_shells": {"La 5d": {"electrons_per_atom": 2.1, "centre_eV": -3.15, "lower_mark_eV": -8.1, "upper_mark_eV": -0.3}, "La 4f": {"electrons_per_atom": 0.2, "centre_eV": -2.01, "lower_mark_eV": -5.9, "upper_mark_eV": -0.1}, "Te 5s": {"electrons_per_atom": 1.5, "centre_eV": -12.39, "lower_mark_eV": -12.4, "upper_mark_eV": -12.4}, "Te 5p": {"electrons_per_atom": 4.2, "centre_eV": -4.2, "lower_mark_eV": -5.3, "upper_mark_eV": -3.9}, "Br 4p": {"electrons_per_atom": 5.2, "centre_eV": -5.52, "lower_mark_eV": -7.1, "upper_mark_eV": -4.6}}, "states_at_the_fermi_level_per_eV_per_atom": 0.5, "mean_states_per_eV_per_atom_in_ranges_from_the_fermi_level": {"−1.5 to 0 eV": 0.35, "−0.3 to 0 eV": 0.43, "0 to 0.3 eV": 0.45, "0 to 1.5 eV": 2.49}, "shares_at_the_fermi_level_percent": {"La 5d": 68, "La 4f": 21, "Br 4p": 4, "Te 5p": 1, "the rest": 7}, "states_at_the_fermi_level_per_eV_per_atom_of_its_element": {"La 5d": 0.84, "La 4f": 0.25, "Te 5s": 0.0, "Te 5p": 0.05, "Br 4p": 0.036}}, "ground_state": {"method": "r²SCAN+rVV10", "program": "our DFT code", "energy_above_hull_meV_per_atom": 69, "magnetic_order": "none"}, "notes_on_the_results": {"notes": ["Within 1.5 eV of the Fermi level the density of states, per eV and atom and averaged over about 0.1 eV, is highest (10.20) at +1.45 eV. Within 1.5 eV of the Fermi level it is lowest (0.16) at the lower end of that range."]}, "run_times": {"this_property": ["Our DFT code, r²SCAN+rVV10 single point with density of states (15 atoms, 6×6×6 k-mesh, 11×11×11 k-mesh for the density of states): 1.8 min on 16 vCPUs (Intel Xeon)."]}}